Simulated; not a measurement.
{"material": "Mo3Ge", "structure_type": "space group Pm-3n", "space_group": "Pm-3n (223)", "method": "Plane-wave PAW DFT, on a perfect, fully ordered crystal. r²SCAN, PBEsol and RPBE each relaxed it at 0 K within its space group, and searched its primitive cell for a lower electronic or magnetic state. Each keeps its own lattice. The main method is r²SCAN, whose lattice and moments any further method takes, with no such search. Spin–orbit coupling is left out unless it's named. The linearised Boltzmann equation was solved with harmonic phonons and their couplings from density-functional perturbation theory. It leaves out thermal expansion, anharmonicity, defects, and scattering by other electrons or by spins. A mean resistivity is that of the mean conductivity. A mean free path is the Fermi surface's ρλ over the resistivity, unless it's weighted by the current.", "lab_check": "This method missed its lab check. At room temperature the main method differed from the measured phonon-limited resistivities of 10 compounds by a factor of 1.6 on average (7 too low). Studies of one compound can differ by 70%. It differed from 16 less certain values, most of which include defects' resistance, by a factor of 1.9 on average (15 too low).", "conventional_cell_by_method": {"r²SCAN": {"a_A": 4.9336}, "PBEsol": {"a_A": 4.9077}, "RPBE": {"a_A": 4.9824}}, "primitive_cell_in_r²SCAN": {"vectors_A": [[4.9336, 0.0, 0.0], [0.0, 4.9336, 0.0], [0.0, 0.0, 4.9336]], "fractional_sites": [["Mo", 0.25, 0.0, 0.5], ["Mo", 0.75, 0.0, 0.5], ["Mo", 0.5, 0.25, 0.0], ["Mo", 0.5, 0.75, 0.0], ["Mo", 0.0, 0.5, 0.25], ["Mo", 0.0, 0.5, 0.75], ["Ge", 0.0, 0.0, 0.0], ["Ge", 0.5, 0.5, 0.5]]}, "by_method": {"r²SCAN": {"resistivity_uohm_cm": {"295 K": 15.1, "373 K": 19.6, "673 K": 36.4}, "at_295_K": {"mean_free_path_nm": 6.21, "current_weighted_mean_free_path_nm": 6.42}, "on_the_0_K_Fermi_surface": {"electron_phonon_coupling": 0.487, "transport_coupling": 0.47, "log_mean_phonon_meV": 22.6, "squared_plasma_energy_eV2": 33.8}}, "PBEsol": {"resistivity_uohm_cm": {"295 K": 14.7, "373 K": 19.0, "673 K": 35.2}, "at_295_K": {"mean_free_path_nm": 6.42, "current_weighted_mean_free_path_nm": 6.65}, "on_the_0_K_Fermi_surface": {"electron_phonon_coupling": 0.461, "transport_coupling": 0.443, "log_mean_phonon_meV": 22.7, "squared_plasma_energy_eV2": 32.5}}, "RPBE": {"resistivity_uohm_cm": {"295 K": 16.9, "373 K": 21.8, "673 K": 40.2}, "at_295_K": {"mean_free_path_nm": 5.71, "current_weighted_mean_free_path_nm": 5.91}, "on_the_0_K_Fermi_surface": {"electron_phonon_coupling": 0.483, "transport_coupling": 0.466, "log_mean_phonon_meV": 21.4, "squared_plasma_energy_eV2": 30.1}}, "r²SCAN with spin–orbit coupling": {"resistivity_uohm_cm": {"295 K": 15.5, "373 K": 20.1, "673 K": 37.2}, "at_295_K": {"mean_free_path_nm": 6.13, "current_weighted_mean_free_path_nm": 6.35}, "on_the_0_K_Fermi_surface": {"electron_phonon_coupling": 0.486, "transport_coupling": 0.469, "log_mean_phonon_meV": 22.6, "squared_plasma_energy_eV2": 32.8}}}, "mean_resistivity_at_295_K": {"range_across_methods_as_percent_of_their_mean": 14.0, "over_copper's_in_the_same_functional": {"r²SCAN": 9.12, "PBEsol": 9.05, "RPBE": 9.04, "r²SCAN with spin–orbit coupling": 9.37}}, "convergence_in_r²SCAN_at_295_K": {"meshes": {"electrons": [12, 12, 12], "phonons": [3, 3, 3], "scattering": [12, 12, 12]}, "compared_with": {"electrons": [20, 20, 20], "phonons": [5, 5, 5], "scattering": [18, 18, 18]}, "largest_change_of_the_resistivity_along_an_axis_percent": 0.0}, "run_times": ["r²SCAN relaxation of the crystal, with a search for lower electronic states, in the DFT code (8 atoms): 26 s on 32 vCPUs (AMD EPYC).", "PBEsol relaxation of the crystal, with a search for lower electronic states, in the DFT code (8 atoms): 38 s on 32 vCPUs (AMD EPYC 9755).", "RPBE relaxation of the crystal, with a search for lower electronic states, in the DFT code (8 atoms): 42 s on 32 vCPUs (AMD EPYC 9755).", "r²SCAN phonons and phonon-limited resistivity, in the DFT code, 3 runs (8 atoms): 47 to 179 s each on one H100.", "PBEsol phonons and phonon-limited resistivity, in the DFT code, 2 runs (8 atoms): 35 to 41 s each on one H100.", "RPBE phonons and phonon-limited resistivity, in the DFT code, 2 runs (8 atoms): 39 to 46 s each on one H100.", "r²SCAN with spin–orbit coupling phonons and phonon-limited resistivity, in the DFT code, 2 runs (8 atoms): 132 to 148 s each on one H100."]}